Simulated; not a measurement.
{"formula": "PbZrO3", "space_group": "Pm-3m", "property": "core-level shift in X-ray photoemission", "of": {"line": "Zr 3d", "reference": "zirconium, in space group 194"}, "method": {"name": "r²SCAN without spin–orbit coupling, with a core electron taken out of one atom in a supercell of 40 atoms, and the valence electrons relaxed (ΔSCF). Our own script subtracts the reference crystal's result", "program": "VASP 6.6.1, with our DFT code and pydefect 0.10.1 for a charged supercell's images", "known_error": "In our tests on 16 lines of oxides with a gap, 11 shifts were 0.4 to 1.5 eV above the measured ones, by 1.1 on average, and the others, which were Ti's and those of the narrow-gap Bi₂O₂Se, were up to 0.8 below them."}, "notes": ["The hole leaves the supercell charged. The screening part includes a correction of +0.40 eV for its periodic images, with the electrons' permittivity of 6.2 that our DFT code gives in r²SCAN.", "Counted from the valence band's top, as the known error's measurements of such crystals are too, a shift tells as much of that top as of the atom's charge. Counted from the Fermi level, as most spectra are, the line would lie higher by up to that top's real distance from the conduction band. The top is r²SCAN's, whose error differs between kinds of state, so a small shift between two crystals with unlike tops may be the functional's.", "A positive shift is a higher binding energy than the reference's. The initial-state part is from the level's depth in the ground state, and the screening part is positive where the hole is screened less well than in the reference. Satellites, vibrations and surfaces are left out.", "The level's depth is from the crystal's own cell, and the screening part from two runs of the supercell with the same settings, with the hole and without. There the hole's atom is a species of its own, and the others may have softer PAW files.", "The reference was calculated at its measured structure.", "The remaining notes are on the crystal's structure and ground state.", "The gap in r²SCAN is typically 20 to 30% too narrow, by our tests.", "With spin–orbit coupling a gap in r²SCAN is usually too narrow, so it needn't be nearer the real one than the gap without."], "caution": "The crystal's structure or ground state is in some doubt; see the notes after the results.", "values": {"binding_energy_from_the_valence_band_top_eV": 178.87, "binding_energy_shift_eV": 0.07, "initial_state_part_eV": -2.02, "screening_part_eV": 2.09, "counted_from": "the valence band's top", "reference_counted_from": "the Fermi level"}, "structure": {"cell": {"a": 4.16}, "sites": [["Pb", "1a", 0, 0, 0], ["Zr", "1b", 0.5, 0.5, 0.5], ["O", "3c", 0, 0.5, 0.5]], "relaxed_in": "r²SCAN", "starting_structure": "a calculated one from the Materials Project"}, "ground_state": {"method": "r²SCAN", "program": "our DFT code", "energy_above_hull_meV_per_atom": 92, "magnetic_order": "none"}, "notes_on_the_results": {"notes": ["The remaining notes are on the crystal's structure and ground state.", "Another structure of this formula, a measured one (COD 2003071) in space group Pbam, lies 58 meV per atom below the crystal."]}, "run_times": {"this_property": ["Our DFT code, r²SCAN DFPT permittivity and Born charges with their ground state (5 atoms, 128 k-points, further k-points of its own for the field's response): 12 s on 4 vCPUs (AMD EPYC).", "pydefect, image-charge correction: 2 s on 4 vCPUs (Intel Xeon).", "Its runs, timed or not, include those on its reference."]}}